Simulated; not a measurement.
{"material": "amorphous Hf₃₉Al₃₆Ti₂₅ oxide", "nominal_atomic_percent": {"Al": 12.77, "Hf": 13.83, "O": 64.54, "Ti": 8.87}, "how_its_cells_were_made": "The learned potential PET-MAD-S 1.6 cooled 6 melts of about 102 atoms (starting temperature 3800 to 4400 K) at 84 to 96 K/ps, with its pressure corrected to DFT's, to 45% of their starting temperature, and then to 300 K in a few ps. VASP, in r²SCAN+rVV10 without spin, then relaxed each glass's atoms and volume at 0 K. Springs kept the hot anions from pairing. So fast a quench leaves more disorder than a real glass has, and the composition may really crystallise or unmix.", "cell": "Number 3 of 6. One cell's values scatter about the glass's.", "atoms_in_the_cell": {"Al": 12, "Hf": 14, "O": 64, "Ti": 9}, "structure": {"method": "A learned potential's quench, last relaxed in r²SCAN+rVV10 by our DFT code.", "cubic_cell_side_angstrom": 10.435, "positions_angstrom": {"Al": [[8.52, 1.69, 10.01], [0.17, 5.67, 6.55], [3.02, 6.77, 0.2], [7.81, 7.57, 9.08], [8.72, 9.37, 2.58], [4.57, 2.62, 2.9], [4.29, 4.45, 8.42], [0.56, 8.45, 2.45], [5.68, 1.32, 0.74], [0.6, 7.4, 8.53], [8.94, 2.86, 7.46], [5.26, 6.97, 7.08]], "Hf": [[8.53, 5.73, 1.64], [5.56, 9.42, 9.41], [0.85, 8.87, 5.37], [8.01, 2.56, 2.53], [3.3, 9.47, 1.83], [0.77, 1.25, 1.8], [3.03, 0.8, 4.63], [9.16, 0.78, 4.96], [2.85, 1.81, 9.73], [5.71, 9.26, 4.58], [6.17, 1.7, 6.06], [1.3, 2.37, 6.77], [5.25, 4.68, 0.77], [0.74, 4.45, 9.69]], "O": [[5.9, 4.14, 9.25], [4.28, 0.41, 8.99], [9.78, 9.3, 4.05], [1.2, 4.4, 5.93], [4.36, 10.2, 3.47], [9.85, 2.57, 5.89], [9.46, 5.37, 5.28], [2.02, 7.81, 1.55], [7.32, 6.01, 3.72], [3.31, 5.63, 1.57], [4.18, 5.54, 7.03], [2.13, 0.97, 7.98], [4.94, 2.45, 4.61], [8.04, 6.04, 10.02], [4.64, 7.74, 3.02], [4.45, 2.6, 0.5], [6.93, 0.93, 10.05], [10.16, 5.63, 8.25], [7.25, 4.01, 1.23], [1.08, 0.71, 5.44], [8.38, 0.64, 3.07], [7.18, 0.02, 5.21], [2.74, 9.31, 5.9], [7.84, 4.2, 6.91], [1.79, 9.97, 3.18], [9.6, 0.62, 9.15], [1.6, 6.37, 9.65], [5.59, 7.47, 5.42], [6.99, 8.34, 0.08], [1.24, 4.75, 3.18], [0.71, 7.32, 6.67], [0.02, 2.18, 3.5], [2.36, 0.33, 0.66], [7.59, 2.68, 4.66], [4.96, 3.11, 7.12], [9.71, 9.77, 6.46], [7.99, 1.36, 7.15], [3.57, 5.57, 4.41], [5.17, 10.1, 1.03], [2.93, 1.94, 2.91], [6.19, 6.33, 1.6], [10.21, 9.88, 1.57], [10.11, 4.96, 0.8], [1.83, 8.77, 8.51], [9.34, 7.59, 2.11], [1.23, 7.46, 3.9], [2.86, 2.65, 5.61], [9.44, 8.23, 8.78], [6.99, 8.88, 2.89], [8.94, 4.27, 3.23], [4.18, 5.67, 9.75], [5.07, 4.31, 2.77], [8.36, 3.22, 9.16], [4.77, 0.25, 5.98], [1.34, 2.66, 0.34], [6.08, 1.86, 2.33], [5.88, 4.81, 5.2], [4.24, 8.13, 0.31], [9.31, 2.0, 1.09], [4.56, 8.38, 7.96], [7.16, 9.17, 8.17], [2.71, 3.61, 8.7], [0.14, 3.08, 8.24], [6.77, 6.55, 7.96]], "Ti": [[5.91, 8.14, 1.57], [8.84, 9.96, 8.02], [5.47, 6.01, 3.69], [4.18, 4.06, 5.68], [7.77, 4.62, 4.96], [3.06, 9.68, 7.7], [0.13, 3.93, 4.29], [2.4, 6.14, 3.13], [7.47, 4.81, 8.72]]}}, "density": {"method": "The volume that VASP's r²SCAN+rVV10 gave after the learned potential's quench.", "known_error": "It was 4% from the measured density (root mean square) in 45 oxide glasses and dense films.", "g_per_cm3": 6.25}, "thermal_conductivity": {"method": "Calculated by the harmonic theory of Allen and Feldman, in r²SCAN+rVV10 without spin, by our plane-wave PAW DFT code. That relaxed the cell's atoms again at its volume, to 0.003 eV/Å, and found its force constants by perturbation theory, at 500 eV and Γ. They were interpolated to 4×4×4 wavevectors, with the long-ranged forces of the Born charges. A mode's diffusivity sums its couplings to the others by the heat flux, and we gave that sum's delta function a Gaussian's standard deviation of 1.3 meV, which is four spacings of the lower half of the modes. The modes have Bose–Einstein statistics, and the structure is frozen at every temperature. Anharmonicity, the long free paths of sound waves, any electrons' heat and a film's interfaces are left out.", "known_error": "It usually reads low, and it failed its check on films. For about 55 bulk oxide glasses at room temperature, it gave a median 0.8 of the measured value, and 0.65 to 1.1 for eight in ten. About a quarter of those were measured as diffusivities, which we multiplied by our own heat capacities. For 19 oxide and nitride films the median was 0.8 too, but that range was 0.5 to 1.6, and it predicted the changes between one laboratory's films no better than assuming none. In–Zn and In–Ga–Zn oxides read 0.45 to 0.75, and no oxide of Hf or Zr could be checked. Other temperatures are nearly unchecked, and the cold values can be much lower still, as Si₃N₄'s was at 100 K.", "at_300_k_w_per_m_k": 0.959, "along_x_y_and_z_at_300_k_w_per_m_k": [0.947, 1.02, 0.909], "by_temperature_w_per_m_k": {"100 K": 0.396, "150 K": 0.596, "200 K": 0.754, "250 K": 0.872, "300 K": 0.959, "400 K": 1.07, "500 K": 1.14, "600 K": 1.18}}, "dielectric_response": {"method": "Perturbation theory in r²SCAN+rVV10 by our DFT code, on a shifted 2×2×2 mesh, with the ions' part from the harmonic modes at Γ. One soft mode can dominate that part in a cell.", "known_error": "These weren't themselves checked against measurements. In 356 oxide cells both constants were a median 2% above those of a method in VASP, whose static constant erred by about 25% against measured oxides. That one was 1.6 to 1.8 times too high for five of nine films with much La or Zr, and only 0.4 to 0.6 of the four highest measured constants, those of Nb₂O₅, SrTa₂O₆, LaLuO₃ and a bismuth borate.", "electronic_dielectric_constant": 4.19, "static_dielectric_constant": 17.8, "mean_born_charges_e": {"Al": 3.07, "Hf": 4.9, "O": -2.3, "Ti": 4.67}}, "run_times": ["r²SCAN+rVV10 relaxation, perturbation theory with a field and Allen–Feldman sums in our DFT code (99 atoms): 528 s on 16 vCPUs (AMD EPYC)."]}